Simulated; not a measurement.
{"formula": "Mn2CrSbO6", "space_group": "P2_1/c", "property": "dielectric response", "method": {"name": "r²SCAN+U (U = 1.7 eV on Mn and 1 eV on Cr) finite displacements for the vibrations and the Born charges, by forces and Berry phases, and HSE06 perturbation theory for the electronic permittivity, at 0 K, in its magnetic order", "program": "dft", "known_error": "In our tests of this method on magnetic insulators in which HSE06 gave a value, most of them with a U, the electronic permittivity was typically 5% from the measured one (12 crystals, whose mean errors reached 10%), and the static one typically 7% (15, many measured at room temperature, whose mean errors reached 21%)."}, "notes": ["Perturbation theory here doesn't take r²SCAN with spin, so the electronic permittivity is HSE06's, on the same structure.", "The indices and the reflectance, at normal incidence, hold well below the gap and above the vibrations, and the polarisability is by Clausius and Mossotti's relation. A single permittivity is a mean over directions, and the single index and the reflectance follow from the mean electronic permittivity. The principal indices are listed lowest first, and the birefringence is their spread.", "Tensors have x along a and y in the plane of a and b, and a Born tensor is that of the atom at its site's listed position, with a row for each direction of the field. An element's sites are numbered in the structure's order.", "The listed frequencies are harmonic, at Γ and transverse, with each degenerate set given once. Stability away from Γ wasn't calculated.", "The values leave out spin–orbit coupling.", "The remaining notes are on the crystal's structure and ground state.", "In our tests on oxides, the gap in r²SCAN with a U missed measured ones by 0.5 eV on average, and was about as often too wide as too narrow.", "r²SCAN+U can choose the wrong magnetic order, or give one to a crystal that really has none."], "structure": {"cell": {"a": 5.225, "b": 5.375, "c": 9.17, "beta": 124.25}, "sites": [["Mn", "4e", 0.2334, 0.0517, 0.7471], ["Cr", "2a", 0, 0, 0], ["Sb", "2d", 0.5, 0, 0.5], ["O", "4e", 0.1291, 0.1915, 0.4395], ["O", "4e", 0.2472, 0.694, 0.4344], ["O", "4e", 0.3714, 0.0543, 0.2512]], "relaxed_in": "r²SCAN+U (U = 1.7 eV on Mn and 1 eV on Cr)", "starting_structure": "a measured one from the Crystallography Open Database"}, "values": {"static_permittivity": 24.2, "electronic_permittivity": 4.46, "ionic_permittivity": 19.8, "refractive_index": 2.11, "principal_refractive_indices": [2.108, 2.113, 2.114], "birefringence": 0.006, "reflectance_below_the_gap": 0.128, "electronic_polarisability_Å3_per_formula_unit": 13.6, "static_permittivity_tensor": [[15.5, 0, -0.5], [0, 14.9, 0], [-0.5, 0, 42.2]], "electronic_permittivity_tensor": [[4.45, 0, 0.01], [0, 4.47, 0], [0.01, 0, 4.46]], "born_charges_e": [{"site": "Mn", "mean": 2.47, "tensor": [[2.49, 0.11, 0], [0.18, 2.49, -0.04], [-0.01, 0, 2.41]]}, {"site": "Cr", "mean": 3.46, "tensor": [[3.46, 0.34, -0.44], [-0.19, 3.56, 0.2], [0.24, 0.29, 3.36]]}, {"site": "Sb", "mean": 5.11, "tensor": [[5.07, 0.36, 0.51], [-0.29, 5.15, -0.11], [-0.37, -0.27, 5.1]]}, {"site": "O1", "mean": -2.28, "tensor": [[-2.36, 0.61, 0.08], [0.66, -2.66, -0.11], [0.09, -0.15, -1.81]]}, {"site": "O2", "mean": -2.26, "tensor": [[-2.49, -0.64, 0], [-0.66, -2.5, -0.04], [0.05, -0.05, -1.8]]}, {"site": "O3", "mean": -2.21, "tensor": [[-1.91, 0.1, -0.12], [0.21, -1.69, -0.06], [-0.06, 0, -3.03]]}], "infrared_active_frequencies_cm-1": [71, 100, 134, 137, 158, 177, 185, 191, 200, 226, 248, 263, 275, 285, 308, 323, 326, 334, 335, 361, 416, 426, 436, 454, 465, 481, 554, 572, 590, 610, 619, 643, 654], "permittivity_that_each_adds": [9.51, 0.28, 0.23, 1.05, 0.2, 0.9, 0.0, 0.81, 0.36, 0.02, 0.04, 0.72, 0.59, 0.05, 0.0, 0.17, 0.59, 0.0, 0.31, 0.8, 0.61, 0.05, 0.82, 0.52, 0.02, 0.07, 0.07, 0.01, 0.26, 0.02, 0.43, 0.0, 0.23], "other_optical_frequencies_cm-1": [129, 137, 157, 171, 172, 206, 214, 253, 267, 280, 311, 366, 406, 422, 472, 477, 480, 522, 562, 588, 593, 664, 722, 725], "highest_polar_longitudinal_frequency_cm-1": 757}, "ground_state": {"method": "r²SCAN+U", "program": "dft", "energy_above_hull_meV_per_atom": 31, "magnetic_order": "antiferromagnetic"}, "notes_on_the_results": {"notes": ["Of the 19.8 that the ions add to the mean permittivity, 9.51 comes from the vibration at 71 cm⁻¹ (kinetic energy 55% O, 20% Mn and 20% Sb). The polar vibrations' mean frequency, weighted by what each adds and taken over inverse squares, is 97 cm⁻¹.", "The lowest optical vibration's kinetic energy is 55% O, 20% Mn and 20% Sb, and the highest one's 100% O.", "The structure's symmetry forbids piezoelectricity.", "For comparison, the crystal was relaxed again and calculated wholly in PBEsol, with a U of 2.8 eV on Cr and 3.9 eV on Mn. Its volume there is 0.2% larger. That gives a mean electronic permittivity of 5.36 and a static one of 32.8, with the lowest vibration at 55 cm⁻¹. That relaxation, and any run in PBEsol with phonons or Berry phases, count in this record's times, but not in its values."]}, "run_times": {"this_property": ["r²SCAN+U finite-difference Γ-point phonons with their ground state (40 atoms, 36 k-points, spin-polarised): 49 min on 16 vCPUs (AMD EPYC).", "r²SCAN+U single point with Berry-phase polarisation, 31 runs (40 atoms, 96 k-points, spin-polarised): 5.2 to 13 min each on 16 vCPUs (AMD EPYC), summing to 3.8 h.", "HSE06 single point (40 atoms, 12 k-points, spin-polarised): 75 s on 16 vCPUs (AMD EPYC).", "HSE06 DFPT permittivity and Born charges with their ground state (40 atoms, 12 k-points, spin-polarised): 32 min on 32 vCPUs (AMD EPYC).", "PBEsol+U single point (40 atoms, 24 k-points, spin-polarised): 34 s on 4 vCPUs (AMD EPYC).", "PBEsol+U single point (40 atoms, 96 k-points, spin-polarised): 29 s on 16 vCPUs (AMD EPYC).", "PBEsol+U relaxation (40 atoms, 24 k-points, spin-polarised, 5 steps): 17 s on 16 vCPUs (AMD EPYC).", "PBEsol+U single point with band energies, 3 runs (40 atoms, 96 k-points, spin-polarised): from 55 s (bands at 36 k-points) to 77 s (bands at 73 k-points) on 16 vCPUs (AMD EPYC), summing to 3.1 min.", "PBEsol+U DFPT Γ-point phonons, permittivity and Born charges with their ground state (40 atoms, 36 k-points, 96-point k-mesh for the field's response in a reduced basis, spin-polarised): 1.7 h on 16 vCPUs (AMD EPYC).", "Together these used 120 vCPU-hours."]}}